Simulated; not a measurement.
{"formula": "MgHfRuRh", "space_group": "F-43m", "property": "optical response and colour of a metal", "method": {"name": "r²SCAN", "program": "dft", "known_error": "In our tests on 21 metals, its reflectance near 633 nm missed the measured one by 4 percentage points in the median, but by 19 to 28 in copper, TiN and AuAl₂, and in an earlier test by 38 in VN."}, "notes": ["The spectrum is that of independent particles, without local fields or spin–orbit coupling. The free electrons' damping isn't calculated, but taken as 0.1 eV. The transitions between bands are smeared by 0.1 eV, and their lifetimes, which would smooth peaks and dips, are left out.", "A reflectance is a flat surface's at normal incidence, and the colour is that of its mirror reflection in daylight. They and ε are means over polarisations. The film is free-standing and has that mean ε, and the sunlight is AM1.5G. The sphere is far smaller than the wavelength, and a value for a range is a mean over photon energy. The dip is the lowest clear local minimum from 390 to 750 nm, and its place is only rough.", "The lowest plasmon is taken as the first energy at which ε₁ rises through zero with an ε₂ under 2, or under 5 if that zero is sharp. The strongest peak of energy loss can lie far higher. Over 8 eV ε₁ often grazes zero, so the plasmon can be many eV wide, and another zero could have counted. Its energy hasn't been tested against measurement."], "structure": {"cell": {"a": 6.324}, "sites": [["Mg", "4a", 0, 0, 0], ["Hf", "4b", 0.5, 0.5, 0.5], ["Ru", "4c", 0.25, 0.25, 0.25], ["Rh", "4d", 0.75, 0.75, 0.75]], "relaxed_in": "r²SCAN", "starting_structure": "a calculated one from the Alexandria database"}, "values": {"unscreened_plasma_energy_of_free_electrons_eV": 5.78, "lowest_plasmon_eV": 13.9, "interband_onset_eV": null, "reflectance_percent": {"450 nm": 43, "550 nm": 39, "633 nm": 57, "650 nm": 59}, "permittivity_at_633_nm": {"ε1": -5.5, "ε2": 13}, "dip_in_reflectance": {"wavelength_nm": 500, "reflectance_percent": 38}, "interband_ε2": {"0.5 eV": 43, "0.75 eV": 23, "1 eV": 19, "1.25 eV": 16, "1.5 eV": 24, "2 eV": 12, "3 eV": 11, "5 eV": 15}, "plasmonic_quality_−ε1/ε2_at_633_nm": 0.41, "colour_CIELAB": {"L*": 72, "a*": 12, "b*": 2, "C*": 12}, "sunlight_absorbed_by_an_opaque_piece_percent": 43, "daylight_through_a_10_nm_film_percent": 39, "absorption_of_a_small_sphere_in_water_um2_per_um3": {"400 to 700 nm": 18, "700 to 1350 nm": 6.3}, "mean_interband_ε2_from_800_to_2500_nm": 22}, "ground_state": {"method": "r²SCAN", "program": "dft", "energy_above_hull_meV_per_atom": 56, "magnetic_order": "none"}, "notes_on_the_results": {"notes": ["The mean ε₁ first rises through zero at 1.35 eV, but with an ε₂ of 20 that is too damped to count as a plasmon. The lowest zero that is sharp, or has little loss, is the plasmon at 13.90 eV.", "Up to 8 eV, the mean ε₂ of the transitions between bands has local peaks of 24 at 1.6 eV, 17 at 3.8 eV and 16 at 4.9 eV. It is already over 1 at 0.3 eV, the lowest energy that is looked at, so no onset is given. A clear window, in which it stays under 1 just above the plasmon, is looked for only where the plasmon lies under 5 eV.", "Between 0.5 and 5 eV, a small sphere of it in water absorbs with its most prominent peak at 2.14 eV, where its cross-section for each volume is 22 μm² per μm³ and ε is −1.4 + 9.8i. By 5 eV that cross-section has risen further, to 34. The sphere's plasmon needs ε₁ near −3.5 and a small ε₂."]}, "run_times": {"this_property": ["r²SCAN single point with independent-particle optics (4 atoms, 1,024 k-points, 70 bands, k·p interpolation between the k-points): 23 s on 4 vCPUs (AMD EPYC)."]}}